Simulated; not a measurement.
{"formula": "Ca4Ta2O9", "space_group": "P6_3/m", "property": "effective masses", "method": {"name": "r²SCAN without spin–orbit coupling or phonons, as the bare bands' conductivity masses, averaged over each edge's carriers at 300 K", "program": "The DFT code and BoltzTraP2 26.3.1", "known_error": "We have no test on bands as narrow as its holes', whose masses depend strongly on the functional, and whose real carriers often hop as small polarons, while in our tests the electrons' masses of 12 semiconductors were 8% off HSE06's."}, "notes": ["A carrier's mass is the harmonic mean over directions.", "The distance to the next band is the least at one k-point, among the states within 0.1 eV of the edge.", "Spin–orbit coupling on its heavy atoms can change the masses markedly.", "The remaining notes are on the crystal's structure and ground state.", "In a wide-gap oxide of Ti, V, Nb, Ta, Mo or W, the gap in r²SCAN is typically 0 to 15% below the measured edge of absorption, by our tests."], "caution": "The crystal's structure or ground state is in some doubt; see the notes after the results.", "structure": {"cell": {"a": 5.655, "c": 15.022}, "sites": [["Ca", "2a", 0, 0, 0.25], ["Ca", "2b", 0, 0, 0], ["Ca", "4f", "1/3", "2/3", 0.1424], ["Ta", "4f", "1/3", "2/3", 0.6499], ["O", "6h", 0.428, 0.0329, 0.25], ["O", "12i", 0.057, 0.3437, 0.598]], "relaxed_in": "r²SCAN", "starting_structure": "a calculated one from the Materials Project"}, "values": {"electron_mass_mₑ": 2.2, "electron_masses_by_direction_mₑ": {"in the ab plane": 1.6, "along c": 10}, "electron_density_of_states_mass_mₑ": 2.1, "effective_density_of_conduction_states_at_300_K_per_cm3": 7.8e+19, "conduction_bottom_at": "Γ", "distance_to_the_next_conduction_band_eV": 0.0, "hole_mass_mₑ": 5.3, "hole_masses_by_direction_mₑ": {"in the ab plane": 3.8, "along c": 21}, "hole_density_of_states_mass_mₑ": 10, "effective_density_of_valence_states_at_300_K_per_cm3": 8.2e+20, "valence_top_at": "M", "distance_to_the_next_valence_band_eV": 0.0}, "ground_state": {"method": "r²SCAN", "program": "dft", "energy_above_hull_meV_per_atom": 34, "magnetic_order": "none"}, "notes_on_the_results": {"notes": ["The remaining notes are on the crystal's structure and ground state.", "The crystal's relaxation began in space group P-1 with 30 atoms in the primitive cell, and ended within 0.03 Å of the higher symmetry of space group P6_3/m.", "The crystal lies 34 meV per atom above another structure of this formula, one from the Materials Project in space group P2_1/c."]}, "run_times": {"this_property": ["r²SCAN single point with band energies, 5 runs (30 atoms, 24 k-points): from 22 s (bands at 82 k-points) to 80 s (bands at 320 k-points) on 16 vCPUs (AMD EPYC), summing to 4.1 min.", "BoltzTraP2, band interpolation and Boltzmann transport (30 atoms, 17 bands, 458 irreducible k-points): 10 s on 4 vCPUs (AMD EPYC).", "Together these used 66 vCPU-minutes."]}}